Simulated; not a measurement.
{"formula": "TlHoS2", "space_group": "R-3m", "property": "lattice thermal conductivity", "of": {"temperature_K": 600}, "method": {"name": "the phonons' Boltzmann equation with three-phonon, four-phonon and isotope scattering, and wave-like tunnelling between branches, on forces from r²SCAN+rVV10", "program": "Our DFT code, phono3py 4.13 and FourPhonon 1.3, with our own scripts for the force constants", "known_error": "In our tests near 300 K, some in PBEsol, crystals that were too anharmonic for this method or had imaginary modes came out at 0.3 to 4 times the measured value."}, "notes": ["The crystal is taken as perfectly ordered, and any mixing of its elements on one kind of site, as in a solid solution, would usually lower the conductivity, and greatly if their masses differ widely.", "Wavevectors q are in the reciprocal axes of the conventional cell.", "The vibrations are calculated without spin–orbit coupling, which can shift them with such heavy atoms.", "Our tests of these vibrations against measurement had no crystal with a partly filled 4f shell in the core.", "The remaining notes are on the crystal's structure and ground state.", "Ho is calculated as trivalent, with its 4f electrons held in the core, so their moment and levels are left out. Its PAW file is pslibrary's, regenerated with an added f projector that was set by agreement with VASP.", "The gap in r²SCAN+rVV10 is typically 20 to 30% too narrow, by our tests.", "With spin–orbit coupling a gap in r²SCAN+rVV10 is usually too narrow, so it needn't be nearer the real one than the gap without.", "The ground state's values with spin–orbit coupling are our DFT code's without it, plus the changes that VASP finds in r²SCAN, since our DFT code can't add it with our PAW files that hold 4f electrons in the core."], "caution": "Some of these results are doubtful; see the notes after them.", "values": {"conductivity_W_per_m_K": null}, "structure": {"cell": {"a": 3.963, "c": 22.383}, "sites": [["Tl", "3a", 0, 0, 0], ["Ho", "3b", 0, 0, 0.5], ["S", "6c", 0, 0, 0.233]], "relaxed_in": "r²SCAN+rVV10", "starting_structure": "a calculated one from the Materials Project"}, "ground_state": {"method": "r²SCAN+rVV10", "program": "our DFT code", "energy_above_hull_meV_per_atom": 0, "magnetic_order_without_4f_moments": "none"}, "notes_on_the_results": {"notes": ["The conductivity isn't settled, since at 600 K the calculated widths of its phonons are on average 10.0% of their frequencies, and we trust this perturbation theory only up to 8%. Without four-phonon scattering, whose calculated rates are unsure once they are so high, the mean width would be 4.7%. The fitted force constants give no imaginary phonon.", "The solution itself came to 0.93 W/(m K), as a mean over directions. That and the figures below may be far off, and count as no values. In our tests, crystals that were too anharmonic mostly came out at 0.4 to 0.9 times their measured conductivities, but CuI at 4 times. The force constants were fitted to the forces in 108 randomly displaced supercells, with Born charges found by perturbation theory in our DFT code with r²SCAN.", "By direction, the solution came to 1.07 W/(m K) in the plane of a and b, and 0.63 along c.", "The heat capacity is 1.61 MJ/(m³ K). In displacements as large as classical thermal motion's, the cubic forces are 28% of the harmonic ones. The strongest bonds set that figure, which says little of a loosely held atom. Over all the modes, most of which carry little heat, the phonons' widths are on average 10.0% of their frequencies, and would be 4.7% without four-phonon scattering. Four-phonon collisions make 32% of the scattering of those that carry the heat.", "Half of the heat is carried by phonons below 72 cm⁻¹, and nine tenths below 132, in a spectrum that reaches 292 and whose widest gap runs from 140 to 179. Half is carried by free paths of over 4.6 nm, in modes that hold 3.3% of the heat capacity. Half is carried by phonons that are faster than 1.8 km/s, and half by those that live longer than 2.5 ps. These medians follow whichever modes still carry the heat, so more scattering can raise them.", "By frequency, in steps of 25 cm⁻¹ from zero, the shares of the heat are 25, 12, 15, 21, 15, 3, 0, 2 and 4%, with 4% above 225. By branch, counted from the lowest at each wavevector, the first 6 carry 13, 11, 13, 10, 21 and 23%, and the other 6 together 9%.", "These are the 8 modes with the largest shares of the heat on this mesh of 3,969 wavevectors, each with its number of equivalent wavevectors, its frequency, speed and lifetime, and their joint share: branch 3 at q = (0, 0, 1/3), ×2, 18 cm⁻¹, 3.6 km/s, 49 ps, 3.4%; branch 1 at q = (0, 1/21, 1/3), ×6, 14 cm⁻¹, 2.0 km/s, 42 ps, 2.1%; branch 2 at q = (1/21, 0, 0), ×6, 10 cm⁻¹, 2.2 km/s, 31 ps, 2.1%; branch 3 at q = (1/21, 0, 0), ×6, 17 cm⁻¹, 3.6 km/s, 11 ps, 1.9%; branch 2 at q = (1/21, 0, 1/3), ×6, 14 cm⁻¹, 2.1 km/s, 35 ps, 1.9%; branch 3 at q = (0, 1/21, 1/3), ×6, 23 cm⁻¹, 3.2 km/s, 9.7 ps, 1.2%; branch 2 at q = (1/21, 1/21, 1/3), ×12, 19 cm⁻¹, 2.0 km/s, 15 ps, 1.2%; branch 3 at q = (1/21, 0, 1/3), ×6, 25 cm⁻¹, 3.4 km/s, 6.8 ps, 0.9%. The modes nearest Γ also stand for the longer waves that the mesh misses, so their shares, and those of the lowest frequencies, depend on the mesh. The four-phonon rates are sampled at random, so the lifetime and share of a mode that is scattered mostly that way can be far off.", "It would be 55% higher without four-phonon scattering, the same with one isotope of each element, and the same by relaxation times. Tunnelling between modes gives 14% of it, or 0.13 W/(m K), which is left out of the shares of the heat above. Our own correction for the longest sound waves, which phono3py's mesh samples poorly, gives 6% of the conductivity. In grains of 100 nm, whose walls scatter every phonon, it is 0.83 W/(m K), or 89% as much. Of the heat in those grains, tunnelling aside, half is carried below 83 cm⁻¹ and nine tenths below 191, and the lowest three branches carry 31%. With the bulk crystal's tunnelling, the conductivity within such a grain is 0.99 W/(m K) along a, 0.99 along b and 0.50 along c. Tunnelling isn't calculated again for the mean values without four-phonon scattering, with one isotope of each element and in grains, but is held at 0.13 W/(m K).", "By the fitted force constants, the lowest optical mode at Γ is 44 cm⁻¹, moving the atoms mostly perpendicular to c, with 53% of its kinetic energy on Tl and 38% on Ho; and the lowest mode of the waves that double the cell, at q = (0, 0, 3/2), is 32 cm⁻¹, moving the atoms mostly perpendicular to c, with 100% of its kinetic energy on Tl. Under 40 cm⁻¹ the fit can be off by tens of cm⁻¹, and can hide a weak instability.", "At 600 K its phonons are strongly damped. Heat then also shifts their frequencies, which is left out, and can change the value by a third or more. The 4f levels of Ho, which scatter phonons and hold heat in a real crystal, are left out.", "A separate calculation of its harmonic spectrum, by frozen waves, found no imaginary mode at its own wavevectors.", "The remaining notes are on the crystal's structure and ground state.", "The ground state's band edges weren't searched for again with spin–orbit coupling, so its gap with that may be too wide."]}, "run_times": {"this_property": ["Drawing of randomly displaced supercells: 1 s on 4 vCPUs (AMD EPYC).", "Our DFT code, r²SCAN+rVV10 single point, 60 runs: from 8 s (20 atoms, 20 k-points) to 23 s (32 atoms, 24 k-points) on 16 vCPUs (AMD EPYC), summing to 12 min.", "Our DFT code, r²SCAN+rVV10 single point, 52 runs: from 10 s (16 atoms, 2×2×2 k-mesh) to 26 s (24 atoms, 12 k-points) on 4 vCPUs (AMD EPYC), summing to 16 min.", "Our DFT code, r²SCAN DFPT permittivity and Born charges with their ground state (4 atoms, 196 k-points, 256-point k-mesh for the field's response in a reduced basis, 2,160-point k-mesh for the sum of the electric susceptibility): 2.9 min on 4 vCPUs (AMD EPYC).", "phono3py and FourPhonon, phonon Boltzmann transport with three-phonon scattering and randomly sampled four-phonon processes, after a fit of force constants to given forces (4 atoms, 3,969 three-phonon q-points): 2.8 min on 16 vCPUs (AMD EPYC).", "Together these used 5.3 vCPU-hours."]}}